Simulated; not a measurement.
{"formula": "Mn5CrO8", "space_group": "C2/m", "property": "refractive index and optical absorption", "method": {"name": "r²SCAN+U by independent particles, moved to HSE06's gap, without excitons, local fields, phonons or spin–orbit coupling", "program": "dft", "known_error": "We have no test on magnets, and in our tests on 54 other crystals with direct gaps over 1.2 eV, it missed the refractive index measured below the gap by 3% on average."}, "notes": ["The onsets share the error of HSE06's gap. In our tests on 44 magnetic insulators of 3d metals, HSE06 missed the measured gap, mostly an edge of absorption, by 0.7 eV on average, and was usually too wide.", "The remaining notes are on the crystal's structure and ground state.", "In our tests on oxides, the gap in r²SCAN with a U missed measured ones by 0.5 eV on average, and was about as often too wide as too narrow.", "r²SCAN+U can choose the wrong magnetic order, or give one to a crystal that really has none."], "caution": "Some of these results are doubtful; see the notes after them.", "values": {"refractive_index_at_long_wavelengths": 2.16, "electronic_permittivity": 4.68, "refractive_index_at_589_nm": 2.27, "refractive_index_at_589_nm_by_polarisation": {"nearly perpendicular to the bc plane": 2.05, "at 8° from c": 2.37, "along b": 2.37}, "birefringence_at_long_wavelengths": 0.262, "birefringence_at_589_nm": 0.324, "abbe_number": null, "onset_of_direct_absorption_at_1_per_μm_eV": 2.74, "onset_above_band_gap_eV": 0.21, "onset_of_direct_absorption_at_10_per_μm_eV": 3.36, "direct_absorption_at_589_nm_per_μm": 0, "efficiency_of_an_ideal_solar_cell_0.5_μm_thick_by_direct_absorption_percent": 8.5}, "structure": {"cell": {"a": 10.77, "b": 5.831, "c": 5.86, "beta": 122.26}, "sites": [["Mn", "2a", 0, 0, 0], ["Mn", "4f", 0.25, 0.25, 0.5], ["Mn", "4i", 0.3718, 0, 0.1162], ["Cr", "2c", 0, 0, 0.5], ["O", "4i", 0.2238, 0, 0.6999], ["O", "4i", 0.2486, 0, 0.2841], ["O", "8j", 0.0056, 0.2236, 0.2495]], "relaxed_in": "r²SCAN+U (U = 1.7 eV on Mn and 1 eV on Cr)", "starting_structure": "a calculated one from the Materials Project"}, "ground_state": {"method": "r²SCAN+U", "program": "dft", "energy_above_hull_meV_per_atom": 12, "magnetic_order": "antiferromagnetic", "kind_of_order_is_decided_in_this_method": false}, "notes_on_the_results": {"notes": ["Every transition is moved up by 1.33 eV, which makes the least direct gap 2.54 eV, as in HSE06. That is also its band gap, to within 0.02 eV.", "The transition across r²SCAN+U's least direct gap is weak: its Kane energy 2|p|²/m is 0.03 eV, as a mean over polarisations. The first transition at that point whose mean Kane energy is 1 eV or more lies 2.68 eV higher.", "Some polarisation reaches 1 per μm at 2.56 eV, and at 3.15 eV all of them do, a spread of 0.59 eV. The first polarisation lies along b and the last nearly perpendicular to the bc plane, 90° apart. In between, the strongest absorption falls back to 1.4 per μm, at 2.66 eV.", "Up to 10 eV, the mean ε₂, smoothed, has peaks of 2.6 at 3.9 eV, 4.7 at 6.0 eV and 4.8 at 6.8 eV.", "The mean index rises by 0.1250 from 656 to 486 nm, for an Abbe number of 10.2, which doesn't count, since the crystal absorbs at or near those wavelengths.", "Sunlight (AM1.5G) offers 5.9 mA/cm² above the band gap of 2.52 eV, of which a film 500 nm thick on a mirror, with no reflection at its front, absorbs 4.2. With only the radiative loss of a perfect absorber with that gap, a film's efficiency would be 8.5%. That is as uncertain as the absorption near the edge.", "The shift exceeds the gap that it corrects, so the strength of the absorption near the edge is uncertain. Where that absorption is strong, the index is uncertain too, even at long wavelengths. In a magnet one shift for all transitions is crude, and those within an ion's own shell, which colour many such crystals, are missing. Its magnetic order, with its orbitals, has less symmetry than the given structure, and so adds to any difference between polarisations. Domains, or warmth, would average that part out.", "The remaining notes are on the crystal's structure and ground state.", "The magnetic order is undecided, since the lowest states are too close to rank with confidence.", "The gap depends on the order: in r²SCAN+U and on the same k-points, another state, with a net moment of 1.0 μB per formula unit, has a gap that is 0.16 eV narrower."]}, "run_times": {"this_property": ["HSE06 single point with band energies (28 atoms, 24 k-points, bands at 6 k-points, spin-polarised): 99 s on 16 vCPUs (AMD EPYC).", "r²SCAN+U single point with independent-particle optics, 2 runs (28 atoms, 128 k-points, spin-polarised): 2.1 min (1 k-point for the optics, 95 empty bands) and 49 min (133 empty bands) on 16 vCPUs (AMD EPYC).", "Together these used 14 vCPU-hours."]}}